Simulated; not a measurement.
{"reaction": "Ag(hfac) + H2O → Ag(OH) + Hhfac", "what": "Exchange of hfac in (hexafluoroacetylacetonato)silver with H2O, in the gas", "ligands": {"hfac": "hexafluoroacetylacetonato", "OH": "hydroxo"}, "about": "Each species is calculated as one uncharged molecule in vacuum, in its lowest form found, whatever its form in a real solid, liquid or vapour. Molecules are chosen to fill series, and some have never been made.", "series": ["Exchange of hfac in M(hfac) with H2O, in the gas", "Exchange of X in AgX with H2O, in the gas"], "method": {"program": "The DFT code, in Gaussian basis sets, with all electrons and scalar relativity (X2C).", "structures": "Shapes, conformers and spins were searched with the learned potential OrbMol-v2. The lowest few of each spin were then relaxed in PBE0-D3(BJ), which also gave the harmonic vibrations. That used x2c-TZVPPall on C and H, and the energies' basis on other atoms.", "energies": "Single points on those structures, each with a search for lower electronic states, in x2c-TZVPPall (quadruple zeta from K on) with added diffuse functions, and with no counterpoise correction. Open shells are unrestricted, and so is a singlet where that lowers it. Each species has the spin that is lowest in ωB97M-V, which is the main method. ωB97M(2) is a double hybrid. Its second-order term can fail badly for a partly filled d shell, above all in the first row.", "CCSD(T)": "On restricted Hartree–Fock orbitals, in x2c-TZVPPall, plus MP2's change on going to x2c-QZVPPall with added diffuse functions. Hf to Hg instead have cc-pwCVTZ-PP and cc-pwCVQZ-PP, with core potentials. The valence is correlated, with any shells just under it, and the rest is frozen. It isn't extrapolated to a complete basis.", "thermal_terms": "An ideal gas at 1 bar, of rigid rotors with PBE0-D3(BJ)'s unscaled harmonic vibrations. The entropy of modes under about 100 cm⁻¹ is damped by Grimme's formula. Only one conformer counts, so entropies and free energies of floppy molecules are rough. All the methods share these terms, and the spin–orbit shift.", "charges_and_bond_orders": "Intrinsic charges and spin populations come from the DFT code's own form of intrinsic atomic orbitals, and bond orders are Wiberg–Mayer indices in similar orbitals.", "spin_orbit_coupling": "Its shift is that of self-consistent two-component PBE0, in a triple-zeta basis with spin–orbit core potentials on heavy atoms. A light degenerate radical has its first-order lowering instead, and a free F, Cl or Br atom has its hydride's shift plus that lowering (an atom's from the DFT code's built-in PBE atom)."}, "check_against_measurements": "This reaction counts as unchecked, as the check had too few cases like it. On 30 measured exchange enthalpies (nearly all the mean, per ligand, of replacing all of a centre's halides, methyls or hydrides with HF or water), ωB97M-V is off by a mean of 5 kJ/mol (11%), and passes the marks that were set beforehand.", "check_of_the_search": "Of 139 random reactions that were searched again, with 2.5 times the effort and other random starts, 0 of 263 species and 2 of 32 saddles came out over 4 kJ/mol lower. The largest fall in a barrier was 41 kJ/mol (13%). The reaction enthalpies moved by a mean of 0.1 kJ/mol (0.04%). That leaves out 1 whose repeat hadn't ended.", "products_less_reactants": {"enthalpy_at_298_K_kJ_per_mol": {"ωB97M-V": 129.0, "PBE0-D3(BJ)": 120.1, "r²SCAN-D4": 117.6, "ωB97M(2)": 126.9, "CCSD(T)": 127.3}, "agreement": "The 5 values agree on its sign. They span 11 kJ/mol, or 9% of ωB97M-V's.", "its_parts_kJ_per_mol": {"ωB97M-V electronic energy": 128.4, "spin–orbit shift": 0.2, "PBE0-D3(BJ) zero-point energy": 4.8, "heating to 298 K": -4.4}, "PBE0-D3(BJ)_entropy_at_298_K_J_per_mol_K": 23, "ωB97M-V_Gibbs_energy_at_1_bar_kJ_per_mol": {"298 K": 122, "500 K": 117, "700 K": 111}, "D3(BJ)_dispersion's_part_of_PBE0's_value_kJ_per_mol": 5.0}, "barrier": {"path": "One step, in the reactant's spin, in which one molecule of the co-reactant binds to the centre, and passes a hydrogen to the leaving ligand's donor atom. No other mechanism was searched, and one may be faster. Any complex of the two reactants isn't calculated here. Where a Lewis acid meets a base such as NH3 or H2O, the barrier from their complex can be higher by 100 kJ/mol or more.", "no_result": "In 48 tries the learned potential OrbMol-v2 found no saddle point that joins these reactants and products. That doesn't show that there is none."}, "species": [{"species": "Ag(hfac)", "name": "(hexafluoroacetylacetonato)silver", "formula": "C5HAgF6O2", "spin": "singlet", "spins_tried": ["singlet", "triplet"], "starts_relaxed": {"by the learned potential": 30, "by DFT, until clearly higher": 5}, "in_PBE0-D3(BJ)": {"bonds_to_the_centre": [{"ligand": "hfac", "count": 1, "binds": "by 2 of its 2 possible donor atoms", "distances_Å": {"Ag–O": [2.201, 2.201]}, "sum_of_those_bonds'_orders": 0.43, "ligand's_intrinsic_charge_e": -0.78}], "angles_degrees": {"O–Ag–O": [90]}, "centre's_charge_e": {"intrinsic": 0.79, "Bader": 0.75}, "dipole_moment_D": 4.75, "highest_filled_level_eV": -7.44, "orbital_gap_eV": 4.45, "zero_point_energy_kJ_per_mol": 174.4, "entropy_at_298_K_J_per_mol_K": 490, "strongest_harmonic_infrared_bands_[cm⁻¹,km/mol]": [[1191, 674], [1233, 418], [1286, 344], [1548, 425], [1709, 413]], "atoms_Å": "Ag 0.000 0.000 0.000; F 0.811 1.097 5.278; C 1.409 0.657 4.170; F 1.887 -0.562 4.426; F 2.444 1.461 3.922; C 0.475 0.608 2.939; O 1.060 0.189 1.920; C -0.845 1.024 3.128; C -1.854 1.063 2.161; C -3.243 1.563 2.616; F -4.158 0.613 2.410; F -3.295 1.901 3.906; F -3.596 2.635 1.904; O -1.836 0.755 0.952; H -1.114 1.347 4.119"}}, {"species": "H2O", "name": "water", "formula": "H2O", "smiles": "O", "spin": "singlet"}, {"species": "Ag(OH)", "name": "hydroxosilver", "formula": "HAgO", "spin": "singlet", "spins_tried": ["singlet", "triplet"], "starts_relaxed": {"by the learned potential": 14, "by DFT, until clearly higher": 6}, "in_PBE0-D3(BJ)": {"bonds_to_the_centre": [{"ligand": "OH", "count": 1, "distances_Å": {"Ag–O": 2.013}, "bond_order": 0.71, "relaxed_force_constant_N_per_m": 216, "ligand's_intrinsic_charge_e": -0.61}], "centre's_charge_e": {"intrinsic": 0.61, "Bader": 0.56}, "dipole_moment_D": 4.46, "highest_filled_level_eV": -6.87, "orbital_gap_eV": 4.12, "zero_point_energy_kJ_per_mol": 30.9, "entropy_at_298_K_J_per_mol_K": 254, "strongest_harmonic_infrared_bands_[cm⁻¹,km/mol]": [[507, 38], [779, 59], [3886, 35]], "atoms_Å": "Ag 0.000 0.000 0.000; O -0.046 -1.479 1.364; H -0.371 -1.119 2.192"}}, {"species": "Hhfac", "name": "hexafluoroacetylacetone (enol)", "formula": "C5H2F6O2", "smiles": "O=C(/C=C(\\O)C(F)(F)F)C(F)(F)F", "spin": "singlet"}], "run_times": ["search over shapes, conformers and spins, with the learned potential OrbMol-v2, 4 runs (3 to 15 atoms): 13 to 72 s each on 4 vCPUs (AMD EPYC, Intel Xeon).", "PBE0-D3(BJ) relaxations and vibrations, in the DFT code, 2 runs (15 atoms): 81 to 1,056 s each on 8 vCPUs (AMD EPYC).", "single points in four functionals, with PBE0's charges and bond orders, in the DFT code, 2 runs (15 atoms): 58 to 303 s each on 8 vCPUs (AMD EPYC).", "PBE0-D3(BJ) relaxations and vibrations, in the DFT code, 2 runs (3 atoms): 7 to 192 s each on 4 vCPUs (AMD EPYC).", "single points in four functionals, with PBE0's charges and bond orders, in the DFT code, 2 runs (3 atoms): 13 to 63 s each on 4 vCPUs (AMD EPYC).", "PBE0 single points without and with spin–orbit coupling, in the DFT code, 2 runs (15 atoms): 8 to 24 s each on 8 vCPUs (AMD EPYC).", "CCSD(T) in a triple-zeta basis, and MP2 in a quadruple-zeta one, in the DFT code (15 atoms): 37 s on one H200.", "PBE0 single points without and with spin–orbit coupling, in the DFT code, 2 runs (3 atoms): 3 to 7 s each on 4 vCPUs (AMD EPYC).", "CCSD(T) in a triple-zeta basis, and MP2 in a quadruple-zeta one, in the DFT code, 2 runs (3 atoms): 3 to 9 s each on 4 vCPUs (AMD EPYC).", "CCSD(T) in a triple-zeta basis, and MP2 in a quadruple-zeta one, in the DFT code (15 atoms): 618 s on 16 vCPUs (AMD EPYC).", "search for the saddle point, with the learned potential OrbMol-v2 (18 atoms): 691 s on 4 vCPUs (AMD EPYC)."]}